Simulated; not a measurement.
{"formula": "VS2", "space_group": "Fmm2", "property": "Bader charges", "method": {"name": "r²SCAN+rVV10, with Bader's analysis of the density", "program": "our DFT code", "known_error": "In our tests on over 100 crystals, our DFT code's and VASP's mean charges of an element differed by 0.01 e in the median, and by about 0.3 e at most, in perchlorates, where our DFT code's match a calculation with all the electrons."}, "notes": ["A Bader charge is not an oxidation state: in a salt it's usually smaller, and in an alloy it also counts how the atoms share the space.", "Our own script averages the atoms' charges, and gives any maximum of the density on a bond between two like atoms of a non-metal or metalloid to those atoms.", "The remaining notes are on the crystal's structure and ground state.", "r²SCAN+rVV10 can choose the wrong magnetic order, or give one to a crystal that really has none."], "caution": "The crystal's structure or ground state is in some doubt; see the notes after the results.", "structure": {"cell": {"a": 3.181, "b": 12.305, "c": 5.487}, "sites": [["V", "4a", 0, 0, 0], ["S", "8c", 0, 0.1203, 0.3336]], "relaxed_in": "r²SCAN+rVV10", "starting_structure": "a calculated one from the Open Quantum Materials Database"}, "values": {"mean_charges_e": {"V": 1.51, "S": -0.76}, "mean_basin_volumes_Å3": {"V": 8.8, "S": 22.4}}, "ground_state": {"method": "r²SCAN+rVV10", "program": "our DFT code", "energy_above_hull_meV_per_atom": 18, "magnetic_order": "antiferromagnetic"}, "notes_on_the_results": {"notes": ["The remaining notes are on the crystal's structure and ground state.", "The crystal's relaxation moved far from the starting structure.", "Calculated moments can open a gap as narrow as this crystal's in one that is really a metal, as r²SCAN's do in TaSe₂, though a real gap may also be wider."]}, "run_times": {"this_property": ["Our DFT code, r²SCAN+rVV10 single point with Bader charges (6 atoms, 2,048 k-points, spin-polarised): 48 s on 16 vCPUs (AMD EPYC)."]}}